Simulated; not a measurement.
{"formula": "Pd3PtCu2", "space_group": "Cmmm", "property": "Bader charges", "method": {"name": "r²SCAN, with Bader's analysis of the density", "program": "our DFT code", "known_error": "In our tests on over 100 crystals, our DFT code's and VASP's mean charges of an element differed by 0.01 e in the median, and by about 0.3 e at most, in perchlorates, where our DFT code's match a calculation with all the electrons."}, "notes": ["Sites are numbered by element in the order of the structure's list, and are given only where an element's atoms differ by 0.05 e or more.", "A Bader charge is not an oxidation state: in a salt it's usually smaller, and in an alloy it also counts how the atoms share the space.", "Our own script averages the atoms' charges, and gives any maximum of the density on a bond between two like atoms of a non-metal or metalloid to those atoms.", "Electrons between the atoms, as in an electride, count as an atom's unless the density has a maximum there.", "The values leave out spin–orbit coupling."], "structure": {"cell": {"a": 3.85, "b": 11.535, "c": 3.769}, "sites": [["Pd", "2a", 0, 0, 0], ["Pd", "4i", 0, 0.33, 0], ["Pt", "2c", 0.5, 0, 0.5], ["Cu", "4j", 0, 0.1675, 0.5]], "relaxed_in": "r²SCAN", "starting_structure": "a calculated one from the Alexandria database"}, "values": {"mean_charges_e": {"Pd": -0.1, "Pt": -0.33, "Cu": 0.31}, "charges_of_unlike_sites_e": {"Pd1": -0.04, "Pd2": -0.13}, "mean_basin_volumes_Å3": {"Pd": 14.9, "Pt": 17.0, "Cu": 11.0}}, "ground_state": {"method": "r²SCAN", "program": "our DFT code", "energy_above_hull_meV_per_atom": 30, "magnetic_order": "none"}, "run_times": {"this_property": ["Our DFT code, r²SCAN single point with Bader charges (6 atoms, 972 k-points): 24 s on 4 vCPUs (AMD EPYC)."]}}